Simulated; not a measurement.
{"formula": "Ag3GeF9", "space_group": "C2/c", "property": "electric field gradients and quadrupole couplings", "method": {"name": "r²SCAN", "program": "dft", "known_error": "In our tests on 74 crystals, none a known magnet or with a U, 83 quadrupole couplings lay typically 10% from the measured ones, but small ones can be far off, and in four salts with nearly degenerate d orbitals Fe's Mössbauer splittings were mostly 1.6 to 3 times too large."}, "notes": ["The gradients are for atoms at rest. Vzz is the tensor's principal value of largest size. A coupling is the size of eQVzz/h, for the isotope's tabulated quadrupole moment Q (Stone, IAEA, INDC(NDS)-0833, 2021). A site's number counts its element's sites in the structure's order.", "The gradients are those of the magnetic state, whose order, uneven filling of the orbitals or slight distortion can give a site a gradient or an asymmetry that the structure's symmetry forbids. Where it makes a site's atoms differ, the largest is given. An NQR line leaves out the hyperfine field of that order, which would split it.", "The remaining notes are on the crystal's structure and ground state.", "r²SCAN can choose the wrong magnetic order, or give one to a crystal that really has none."], "caution": "The crystal's structure or ground state is in some doubt; see the notes after the results.", "values": {"sites": {"Ag1": {"Vzz_1e21_V_per_m2": 2.74, "asymmetry": 0.06}, "Ag2": {"Vzz_1e21_V_per_m2": -11.8, "asymmetry": 0.48}, "Ge": {"Vzz_1e21_V_per_m2": -4.04, "asymmetry": 0.36, "Vzz_axis": "towards a neighbouring F", "isotope": "73Ge", "quadrupole_coupling_size_MHz": 19.1, "highest_NQR_line_MHz": 3.16}, "F1": {"Vzz_1e21_V_per_m2": 25.8, "asymmetry": 0.06}, "F2": {"Vzz_1e21_V_per_m2": 12.9, "asymmetry": 0.6}, "F3": {"Vzz_1e21_V_per_m2": 13.6, "asymmetry": 0.2}, "F4": {"Vzz_1e21_V_per_m2": 15.3, "asymmetry": 0.26}, "F5": {"Vzz_1e21_V_per_m2": 16.1, "asymmetry": 0.36}}}, "structure": {"cell": {"a": 12.953, "b": 6.05, "c": 9.912, "beta": 99.23}, "sites": [["Ag", "4e", 0, 0.449, 0.25], ["Ag", "8f", 0.1931, 0.1129, 0.8158], ["Ge", "4a", 0, 0, 0], ["F", "4c", 0.25, 0.25, 0], ["F", "8f", 0.0435, 0.2169, 0.8951], ["F", "8f", 0.0822, 0.1914, 0.4307], ["F", "8f", 0.1047, 0.0633, 0.1394], ["F", "8f", 0.1622, 0.5049, 0.2245]], "relaxed_in": "r²SCAN", "starting_structure": "a calculated one from the Alexandria database"}, "ground_state": {"method": "r²SCAN", "program": "dft", "energy_above_hull_meV_per_atom": 37, "magnetic_order": "antiferromagnetic"}, "notes_on_the_results": {"notes": ["By Löwdin's projections, Ge's p orbital along the axis of Vzz holds 0.46 electrons, and the two across it 0.46 each on average. These counts move charge from anions to cations, so they compare only between sites with like neighbours, and to about 0.03 electron. In our tests an imbalance of under 0.2 electron followed the gradient poorly.", "The remaining notes are on the crystal's structure and ground state.", "Against the structure on which the magnetic orders were first compared, the lowest one's relaxation strains the crystal by up to 1.1% and shifts atoms by up to 0.15 Å.", "Without a U, the gap in r²SCAN of a compound with moments on an open d shell can be several times too narrow."]}, "run_times": {"this_property": ["r²SCAN single point with electric field gradients (52 atoms, 120 k-points, spin-polarised): 5.8 min on 16 vCPUs (AMD EPYC).", "r²SCAN single point (52 atoms, 120 k-points, spin-polarised): 6.3 min on 16 vCPUs (AMD EPYC).", "Together these used 3.2 vCPU-hours."]}}